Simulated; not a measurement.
{"formula": "Li2HgSiTe4", "space_group": "I-42m", "property": "band gap", "method": {"name": "HSE06, without phonons or spin–orbit coupling, but for the values that name the coupling", "program": "dft", "known_error": "In our tests on 150 semiconductors to which it gave 1 to 4 eV, HSE06 missed the measured gap by 0.3 eV on average, and was up to about 1 eV too narrow in ionic ones."}, "notes": ["The change that spin–orbit coupling makes to the gap is from HSE06 made self-consistent with it.", "In our tests on 16 gaps under 4 eV, HSE06 with the coupling was 0.2 eV narrower than measured on average, and it can be 1 eV narrower in an ionic crystal."], "structure": {"cell": {"a": 6.192, "c": 12.497}, "sites": [["Li", "4d", 0, 0.5, 0.25], ["Hg", "2a", 0, 0, 0], ["Si", "2b", 0, 0, 0.5], ["Te", "8i", 0.226, 0.226, 0.3753]], "relaxed_in": "r²SCAN+rVV10", "starting_structure": "a calculated one, made by putting other elements into a structure from the Materials Project or the Crystallography Open Database and relaxing it with the learned potential PET-OMat"}, "values": {"band_gap_eV": 1.62, "gap_type": "direct", "valence_top_at": "Γ", "conduction_bottom_at": "Γ", "least_direct_gap_eV": 1.62, "band_gap_with_spin_orbit_eV": 1.33, "least_direct_gap_with_spin_orbit_eV": 1.33}, "ground_state": {"method": "r²SCAN+rVV10", "program": "dft", "energy_above_hull_meV_per_atom": 12, "band_gap_eV": 1.18, "band_gap_with_spin_orbit_eV": 0.94, "magnetic_order": "none"}, "run_times": {"this_property": ["HSE06 single point with band energies, 2 runs (8 atoms): 14 s (16 k-points, bands at 1 k-point) and 27 s (75 k-points, bands at 6 k-points) on 16 vCPUs (Intel Xeon).", "HSE06+SOC single point with band energies (8 atoms, 16 k-points, bands at 1 k-point): 85 s on 16 vCPUs (Intel Xeon).", "Together these used 34 vCPU-minutes."]}}